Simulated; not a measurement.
{"formula": "Au2HfAl", "space_group": "Fm-3m", "property": "phonon-limited electrical resistivity", "method": {"name": "An attempt at harmonic phonons and their coupling to the electrons by linear response in r²SCAN, without spin–orbit coupling, and then at the Boltzmann equation, whose result our own script scales to the converged plasma energy", "program": "dft", "known_error": "In our tests, several metals that have been made had an imaginary phonon in PBEsol, and of the 48 that didn't, three had one in r²SCAN."}, "notes": ["The DFT code relaxed the crystal again in r²SCAN, where its volume is the same. Linear response gave its harmonic phonons and their coupling to the electrons, on a mesh that stands for a supercell 23 Å wide. The electrons' smearing of 0.4 eV, with which the phonons were calculated, can hide a weak charge-density wave. For the sums over the Fermi surface, the phonons and their coupling were interpolated onto a much denser mesh.", "Spin–orbit coupling is left out, which may matter with Au."], "caution": "Some of these results are doubtful; see the notes after them.", "values": {"resistivity_300K_microohm_cm": null}, "structure": {"cell": {"a": 6.573}, "sites": [["Au", "8c", 0.25, 0.25, 0.25], ["Hf", "4a", 0, 0, 0], ["Al", "4b", 0.5, 0.5, 0.5]], "relaxed_in": "r²SCAN", "starting_structure": "a calculated one from the Materials Project"}, "ground_state": {"method": "r²SCAN", "program": "dft", "energy_above_hull_meV_per_atom": 51, "magnetic_order": "none"}, "notes_on_the_results": {"notes": ["No value is given. Its phonons are real at the calculated wavevectors but come out imaginary between them, as they do in a crystal that is nearly unstable, or on a mesh that is too coarse. There were 3 runs, in which the phonons' mesh, the k-points and the Fermi surface's mesh stood for supercells of the following widths. At 14, 42 and 102 Å, some phonons came out imaginary between the calculated wavevectors. At 19, 37 and 112 Å, some phonons came out imaginary between the calculated wavevectors, and λ was 1.00. At 23, 46 and 112 Å, some phonons came out imaginary between the calculated wavevectors, and λ was 1.06. No larger mesh was tried, by our limits on a calculation's memory and time.", "The run's numbers follow all the same. They may be far off.", "By the Boltzmann equation, phonons give a perfect crystal 40.9 μΩ cm at 300 K.", "Carriers, in r²SCAN: a plasma energy of 5.88 eV, 0.26 states per eV per atom at the Fermi level, and a root mean square speed of 0.96 × 10⁶ m/s.", "Scattering: λ = 1.06, and λ_tr = 1.22 with each collision counted by how much it turns the current. Half of λ_tr comes from phonons under 3.0 meV. Phonons this soft may be real, or too soft. In our test, r²SCAN gave Cd such phonons, and two to three times its measured resistivity. The lifetime, by Drude's formula, is 3.46 fs.", "In μΩ cm, the resistivity is 1207 λ_tr over the square of the plasma energy in eV, times 0.99 for how fully 300 K excites the phonons, and times 0.97 for the rest: the current favours the states that scatter least, and the bands change within kT of the Fermi level. With only the temperature and the phonons' excitation changed, as in Ziman's formula, it rises by 0.337% per K at 300 K, and falls to 9.85 μΩ cm at 77 K, where that formula errs high. Half of the resistivity at 77 K comes from phonons under 3.0 meV.", "The mean free path, weighted by the current, is 3.44 nm. A square wire 8 nm wide along an edge of the cubic cell would have 53.3 μΩ cm, if its walls scatter every electron diffusely. Wires in other directions may differ: in our two tests on cubic metals, they gave up to 7% more in NiAl, and about twice as much in ReO₃.", "By Drude's formula, the resistivity is scaled from the plasma energy on the Fermi surface's mesh to the converged one. The mean free path isn't scaled, and its change with the mesh isn't given. With an eighth of the points on the mesh for the Fermi surface, the resistivity comes out 1% lower, and the wire's differs by 1%. The full mesh's density of states is within 3% of the converged one. These numbers are from the run at 23, 46 and 112 Å. The usual correction of the interpolated phonons, from a finer mesh of k-points, couldn't be had, so they are interpolated plainly, which can put λ a fifth or more off."]}, "run_times": {"this_property": ["r²SCAN single point (4 atoms, 5×5×5 k-mesh): 4 s on 4 vCPUs (AMD EPYC).", "r²SCAN relaxation, 2 runs (4 atoms, 3 steps): 7 s (8×8×8 k-mesh) and 16 s (14×14×14 k-mesh) on 4 vCPUs (AMD EPYC).", "r²SCAN DFPT electron–phonon coupling with its ground state, Boltzmann resistivity and Eliashberg equations, completed despite an imaginary phonon (4 atoms, 9×9×9 k-mesh, 3×3×3 q-mesh, 22×22×22 fine k- and q-mesh): 7.7 min on 16 vCPUs (AMD EPYC).", "r²SCAN DFPT electron–phonon coupling with its ground state, Boltzmann resistivity and Eliashberg equations (4 atoms, 8×8×8 k-mesh, 4×4×4 q-mesh, 24×24×24 fine k- and q-mesh): 3.7 min on 16 vCPUs (AMD EPYC).", "r²SCAN DFPT electron–phonon coupling with its ground state, Boltzmann resistivity and Eliashberg equations (4 atoms, 10×10×10 k-mesh, 5×5×5 q-mesh, 24×24×24 fine k- and q-mesh): 2.1 min on 60 vCPUs (AMD EPYC).", "Together these used 5.1 vCPU-hours."]}}